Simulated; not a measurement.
{"formula": "CaYV2O6", "space_group": "Pc", "property": "electric field gradients and quadrupole couplings", "method": {"name": "r²SCAN+U (U = 1 eV on V)", "program": "dft", "known_error": "In our tests on 74 crystals, none a known magnet or with a U, 83 quadrupole couplings lay typically 10% from the measured ones, but small ones can be far off, and in four salts with nearly degenerate d orbitals Fe's Mössbauer splittings were mostly 1.6 to 3 times too large."}, "notes": ["The gradients are for atoms at rest. Vzz is the tensor's principal value of largest size. A coupling is the size of eQVzz/h, for the isotope's tabulated quadrupole moment Q (Stone, IAEA, INDC(NDS)-0833, 2021). A site's number counts its element's sites in the structure's order.", "The gradients are those of the magnetic state, whose order, uneven filling of the orbitals or slight distortion can give a site a gradient or an asymmetry that the structure's symmetry forbids. Where it makes a site's atoms differ, the largest is given. An NQR line leaves out the hyperfine field of that order, which would split it.", "The remaining notes are on the crystal's structure and ground state.", "In our tests on oxides, the gap in r²SCAN with a U missed measured ones by 0.5 eV on average, and was about as often too wide as too narrow.", "r²SCAN+U can choose the wrong magnetic order, or give one to a crystal that really has none."], "caution": "Some of these results are doubtful; see the notes after them.", "structure": {"cell": {"a": 5.266, "b": 5.505, "c": 9.222, "beta": 124.51}, "sites": [["Ca", "2a", 0, 0.1959, 0], ["Y", "2a", 0.4748, 0.3154, 0.4988], ["V", "2a", 0.2383, 0.2458, 0.7497], ["V", "2a", 0.7383, 0.2465, 0.2491], ["O", "2a", 0.0943, 0.0535, 0.3006], ["O", "2a", 0.3959, 0.4566, 0.202], ["O", "2a", 0.4809, 0.0632, 0.7007], ["O", "2a", 0.573, 0.2805, 0.999], ["O", "2a", 0.8857, 0.2219, 0.4989], ["O", "2a", 0.9972, 0.4462, 0.7916]], "relaxed_in": "r²SCAN+U (U = 1 eV on V)", "starting_structure": "a guess, made by putting other elements into another crystal's structure, and relaxing or resizing it with learned potentials"}, "values": {"sites": {"Ca": {"Vzz_1e21_V_per_m2": -2.24, "asymmetry": 0.24, "isotope": "43Ca", "quadrupole_coupling_size_MHz": 2.21, "highest_NQR_line_MHz": 0.47}, "Y": {"Vzz_1e21_V_per_m2": -6.74, "asymmetry": 0.4}, "V1": {"Vzz_1e21_V_per_m2": 4.32, "asymmetry": 0.29, "Vzz_axis": "towards a neighbouring O", "isotope": "51V", "quadrupole_coupling_size_MHz": 5.43, "highest_NQR_line_MHz": 1.15}, "V2": {"Vzz_1e21_V_per_m2": -5.24, "asymmetry": 0.06, "Vzz_axis": "towards a neighbouring O", "isotope": "51V", "quadrupole_coupling_size_MHz": 6.59, "highest_NQR_line_MHz": 1.41}, "O1": {"Vzz_1e21_V_per_m2": 3.31, "asymmetry": 0.34, "isotope": "17O", "quadrupole_coupling_size_MHz": 2.05, "highest_NQR_line_MHz": 0.602}, "O2": {"Vzz_1e21_V_per_m2": -4.15, "asymmetry": 0.65, "isotope": "17O", "quadrupole_coupling_size_MHz": 2.57, "highest_NQR_line_MHz": 0.719}, "O3": {"Vzz_1e21_V_per_m2": 2.41, "asymmetry": 0.62, "isotope": "17O", "quadrupole_coupling_size_MHz": 1.49, "highest_NQR_line_MHz": 0.421}, "O4": {"Vzz_1e21_V_per_m2": 3.78, "asymmetry": 0.77, "isotope": "17O", "quadrupole_coupling_size_MHz": 2.34, "highest_NQR_line_MHz": 0.643}, "O5": {"Vzz_1e21_V_per_m2": 3.63, "asymmetry": 0.83, "isotope": "17O", "quadrupole_coupling_size_MHz": 2.25, "highest_NQR_line_MHz": 0.612}, "O6": {"Vzz_1e21_V_per_m2": -2.99, "asymmetry": 0.39, "isotope": "17O", "quadrupole_coupling_size_MHz": 1.85, "highest_NQR_line_MHz": 0.54}}}, "ground_state": {"method": "r²SCAN+U", "program": "dft", "energy_above_hull_meV_per_atom": 6, "magnetic_order": "antiferromagnetic"}, "notes_on_the_results": {"notes": ["By Löwdin's projections, V1's d orbitals hold 3.19 electrons, and dxy + dx²−y² − (dxz + dyz)/2 − dz² is +0.55, with z along the axis of Vzz; V2's d orbitals hold 3.29 electrons, and dxy + dx²−y² − (dxz + dyz)/2 − dz² is −0.60, with z along the axis of Vzz. These counts move charge from anions to cations, so they compare only between sites with like neighbours, and to about 0.03 electron. A positive imbalance makes Vzz more positive, but uneven p orbitals, which aren't counted, often outweigh it.", "Where the asymmetry is near 1, Vzz's sign and axis say little.", "The remaining notes are on the crystal's structure and ground state.", "The crystal's structure is within 0.1 Å of space group Pmn2_1.", "The crystal lies 6 meV per atom above another structure of this formula, one built by analogy with a form of CaNdMn₂O₆, in space group P2_1.", "The electrons with a U may settle in several states, and this is the lowest that a search found in this cell."]}, "run_times": {"this_property": ["r²SCAN+U single point with electric field gradients (20 atoms, 200 k-points, spin-polarised): 2.1 min on 16 vCPUs (AMD EPYC).", "r²SCAN+U single point (20 atoms, 200 k-points, spin-polarised): 2.0 min on 16 vCPUs (AMD EPYC).", "Together these used 65 vCPU-minutes."]}}